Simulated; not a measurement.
{"formula": "Pd15PtCu4", "space_group": "P4/mmm", "property": "Bader charges", "method": {"name": "r²SCAN, with Bader's analysis of the density", "program": "our DFT code", "known_error": "In our tests on over 100 crystals, our DFT code's and VASP's mean charges of an element differed by 0.01 e in the median, and by about 0.3 e at most, in perchlorates, where our DFT code's match a calculation with all the electrons."}, "notes": ["Sites are numbered by element in the order of the structure's list, and are given only where an element's atoms differ by 0.05 e or more.", "A Bader charge is not an oxidation state: in a salt it's usually smaller, and in an alloy it also counts how the atoms share the space.", "Our own script averages the atoms' charges, and gives any maximum of the density on a bond between two like atoms of a non-metal or metalloid to those atoms.", "Electrons between the atoms, as in an electride, count as an atom's unless the density has a maximum there.", "The values leave out spin–orbit coupling.", "The remaining notes are on the crystal's structure and ground state.", "The magnetic orders were compared without spin–orbit coupling, which is strong on Pt, and can change which is lowest."], "caution": "The crystal's structure or ground state is in some doubt; see the notes after the results.", "values": {"mean_charges_e": {"Pd": -0.07, "Pt": -0.21, "Cu": 0.31}, "charges_of_unlike_sites_e": {"Pd1": 0.05, "Pd2": -0.11, "Pd3": -0.09, "Pd4": -0.1, "Pd5": -0.02, "Pd6": -0.1}, "mean_basin_volumes_Å3": {"Pd": 15.0, "Pt": 16.7, "Cu": 11.2}}, "structure": {"cell": {"a": 3.86, "c": 19.223}, "sites": [["Pd", "1a", 0, 0, 0], ["Pd", "2e", 0, 0.5, 0.5], ["Pd", "2g", 0, 0, 0.2036], ["Pd", "2g", 0, 0, 0.4011], ["Pd", "4i", 0, 0.5, 0.1041], ["Pd", "4i", 0, 0.5, 0.3022], ["Pt", "1c", 0.5, 0.5, 0], ["Cu", "2h", 0.5, 0.5, 0.2031], ["Cu", "2h", 0.5, 0.5, 0.4011]], "relaxed_in": "r²SCAN", "starting_structure": "a calculated one from the Alexandria database"}, "ground_state": {"method": "r²SCAN", "program": "our DFT code", "energy_above_hull_meV_per_atom": 8, "magnetic_order": "ferromagnetic", "kind_of_order_is_decided_in_this_method": false}, "notes_on_the_results": {"notes": ["The remaining notes are on the crystal's structure and ground state.", "The magnetic order is undecided, since the lowest states are too close to rank with confidence. DFT often gives a metal weak moments that the real one lacks, so this one's may not be real.", "Spin–orbit coupling takes the ground state's largest spin moment from 0.34 to 0.07 μB."]}, "run_times": {"this_property": ["Our DFT code, r²SCAN single point with Bader charges (20 atoms, 784 k-points, spin-polarised): 4.0 min on 16 vCPUs (Intel Xeon)."]}}